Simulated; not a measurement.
{"formula": "RbHgF3", "space_group": "Pm-3m", "property": "barrier to an ion's migration", "of": {"ion": "F", "charge": -1, "mechanism": "vacancy", "path": "the easiest"}, "method": {"name": "r²SCAN in a supercell, on paths from nudged elastic bands in the learned potential PET-MAD", "program": "The DFT code, with UPET 0.3.1 and ASE 3.30 for the paths", "known_error": "For halide vacancies in seven simple salts in our tests, plain r²SCAN missed measured barriers by about 0.15 eV on average, and made the fluorides' too low."}, "notes": ["The barrier is the least energy, above the lowest form of one isolated vacancy, at which the hops that were found join into an endless path. The energy to make the vacancy, its binding to other defects, and zero-point motion are left out.", "The supercell has 80 atoms and repeats every 12.8 Å, with the crystal's lattice held. The vacancy is made by removing F⁻, against a uniform background charge, so no polaron goes with it.", "The potential's own figures and the size corrections come from structures that the learned potential PET-MAD relaxed and DFT didn't. The potential was trained on r²SCAN, and has no notion of charge.", "Each energy has its own size correction, for the strain between the defect and its periodic copies, which the potential finds in a cell of 320 atoms.", "The search follows a limited number of forms and hops, and can miss a lower path.", "Fixed settings of the search for hops, unless a run says otherwise: BFGS relaxes the defect's forms to 0.015 eV/Å or for 150 steps, whichever comes first. Each hop is first relaxed halfway along, in up to 5 of the roomiest ways past the atoms in between. Only hops that may bear on a barrier, and a few more, get a band, by one of those ways. Another way gets one only if its middle lies below that band's top, so a lower way can be missed. A band starts with 5 to 9 images between its ends, and has springs of 1 eV/Å² and the improved tangent. FIRE moves it to 0.3 eV/Å or for 25 steps, and then, with its top image climbing and looser limits for the others, to 0.04 eV/Å or for 80 steps. A band that passes a resting place is split there. A top image that hasn't settled is then moved on its own, by BFGS. A hop is given up if its ends relax to other places, if over 0.12 eV/Å is left on its top image, or if an atom jumps over 2.2 Å between images. In a larger cell BFGS relaxes each form and saddle to 0.01 eV/Å or for 110 steps, with a saddle kept from moving along its unstable mode, or along its band if none is found. It counts as lost there if its fastest atom's distance to one of its 4 nearest neighbours changes by over 0.3 Å. Any band still running 120 minutes into the search is stopped, and so is any relaxation at 180 minutes.", "Fixed settings of the denser bands in PET-MAD: up to 12 hops that still have no saddle, and may decide the easiest path or the barrier that was asked for, get such bands from two starts, and keep the lower. Those have 7 to 35 images between their ends, whatever number the run has set, and springs of 5 eV/Å². FIRE moves them whole for up to 250 steps, and only then do their top images climb, by BFGS. They are given up 220 minutes into the search, and in this potential the search's other two limits on time are 180 minutes longer than usual.", "Fixed settings of DFT's correction of a hop: it takes up to 10 quasi-Newton steps, which start from the potential's force constants and move no atom over 0.2 Å. They end once the next is predicted to change the energy by under 0.02 eV, or 0.06 after the last that is allowed, and that change is added. A saddle whose first forces reach 0.15 eV/Å (rms) is also tested by a step off it, if any step is left.", "The values leave out spin–orbit coupling.", "The remaining notes are on the crystal's structure and ground state.", "A real form can lie above another if it is made at high pressure or temperature. DFT can also misrank two forms, as r²SCAN puts rutile above anatase, and hcp Co above bcc.", "The gap of a halide in r²SCAN is typically 25 to 35% too narrow, by our tests.", "With spin–orbit coupling a gap in r²SCAN is usually too narrow, so it needn't be nearer the real one than the gap without."], "caution": "Some of these results are doubtful; see the notes after them.", "structure": {"cell": {"a": 4.539}, "sites": [["Rb", "1a", 0, 0, 0], ["Hg", "1b", 0.5, 0.5, 0.5], ["F", "3c", 0, 0.5, 0.5]], "relaxed_in": "r²SCAN", "starting_structure": "a measured one from the Crystallography Open Database"}, "values": {"barrier_eV": 0.2, "path_crosses_the_crystal": "in all three directions", "hops_calculated_in_DFT": [{"between": "two F sites", "length_Å": 3.21, "direction": "along ⟨110⟩", "saddle_above_the_lowest_form_eV": 0.2}], "neighbours_of_the_moving_ion": {"at_the_limiting_saddle": "1 Hg at 2.11 Å and 2 Rb at 2.76 Å", "nearest_other_atom_there": "F at 3.16 Å", "nearest_Hg_there_had_they_not_moved": "2.13 Å", "nearest_Hg_when_it_is_on_its_lattice_site": "2 at 2.27 Å"}, "size_correction_in_the_barrier_eV": 0.03, "by_the_learned_potential_alone": {"barrier_eV": 0.17, "energies_along_the_limiting_hop_without_size_correction_eV": [0.01, 0.02, 0.08, 0.14, 0.05, 0.04, 0.0], "limiting_hop_bows_by_Å": 0.5}}, "ground_state": {"method": "r²SCAN", "program": "dft", "energy_above_hull_meV_per_atom": 11, "magnetic_order": "none"}, "notes_on_the_results": {"notes": ["In PET-MAD the perfect supercell is slightly unstable: relaxed from small random shifts, its atoms end up to 0.37 Å from their sites, and its energy falls by 7.1 meV per atom, or 0.57 eV in all. The hops are those of the distorted supercell, with one of each kind standing for the rest.", "For the vacancy, DFT's energy is that of a structure which the potential relaxed and DFT didn't, since DFT's forces on it were already small.", "On the potential's vacancy and saddle, r²SCAN found forces of 0.03 eV/Å (rms). Relaxing the saddle in r²SCAN moved atoms by up to 0.09 Å. That took 1 step for the saddle.", "Of 3 candidate hops, the potential has a finished band for 2. With no correction for the cell's size, it has the limiting hop's top at 0.14 eV. The lowest hop that this calculation left to the potential is one of 4.54 Å along ⟨100⟩, with its top at 0.37 eV. Those with no finished band include one of 4.54 Å along ⟨100⟩, whose roughly relaxed middle lies at 1.11 eV.", "In the supercell the potential has 0.14 eV for the saddle that limits its own easiest path, and on the same structures, with no atom moved, a second potential, PET-OMat, has 0.16 eV.", "The remaining notes are on the crystal's structure and ground state.", "The crystal lies 11 meV per atom above another structure of this formula, one built by analogy with a form of KCdF₃, in space group Pnma."]}, "run_times": {"this_property": ["The learned potential PET-MAD, relaxations and nudged elastic bands for a vacancy's hops, then single points of the smaller cell in PET-OMat (79 atoms, at least 2 paths, minima and saddles relaxed again with 319 atoms): 7.7 min on 16 vCPUs (AMD EPYC).", "The learned potential PET-MAD, finite-difference Hessian to precondition DFT's steps, 2 runs (79 atoms): 1.7 min each on 4 vCPUs (AMD EPYC).", "r²SCAN single point, 3 runs (79 atoms, 1 k-point, charged cell): 31 to 33 s each on 4 vCPUs (AMD EPYC), summing to 96 s.", "Together these used 2.4 vCPU-hours."]}}